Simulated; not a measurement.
{"formula": "Sr2Bi2Ti2OF2", "space_group": "I4/mmm", "property": "dilute substitutional solute", "of": {"solute": "N", "on_the_site_of": "O"}, "method": {"name": "r²SCAN supercell, relaxed in a fixed cell and corrected for its strain", "program": "dft", "known_error": "In pure non-magnetic metals, plain r²SCAN missed 22 measured heats of solution by 0.13 eV on average and up to 0.5, 32 changes of volume by 0.6 Å³ and up to 3.8, with transition metals' the worst, and 18 bindings with a vacancy by 0.07 eV and up to 0.2, and all three heats at saturation were 0.3 to 0.7 eV too high; no compound was checked; no magnet was checked in this functional."}, "notes": ["One atom of N took the place of one of O in an antiferromagnetic supercell of 72 atoms that repeats every 11.7 Å, and the atoms were relaxed in the fixed cell.", "The values leave out spin–orbit coupling.", "The remaining notes are on the crystal's structure and ground state.", "Without a U, r²SCAN can turn an insulating oxide or halide with moments into a metal.", "r²SCAN can give a metal moments that are too large, or that the real one lacks, and can choose the wrong order."], "caution": "Some of these results are doubtful; see the notes after them.", "values": {"replaces": "O", "heat_of_solution_from_its_element_eV": -3.21, "chemical_potential_of_the_replaced_atom_for_that_heat_from_its_element_eV": -5.67, "heat_of_solution_at_saturation_eV": 0.61, "change_of_volume_Å3_per_solute_atom": -0.9}, "structure": {"cell": {"a": 4.135, "c": 21.483}, "sites": [["Sr", "4e", 0, 0, 0.1856], ["Bi", "4e", 0, 0, 0.4022], ["Ti", "4c", 0, 0.5, 0], ["O", "2a", 0, 0, 0], ["F", "4d", 0, 0.5, 0.25]], "relaxed_in": "r²SCAN", "starting_structure": "a calculated one from the Materials Project"}, "ground_state": {"method": "r²SCAN", "program": "dft", "energy_above_hull_meV_per_atom": 0, "magnetic_order": "antiferromagnetic"}, "notes_on_the_results": {"notes": ["Its heat of solution on O is −3.21 eV, counted from N₂ molecules, so dissolving it gives off heat. That is for the growth of the host that favours the solute most, with a chemical potential, counted from the element at 0 K, of −5.67 eV for O, in equilibrium with solid Sr₃BiF₄ from our own calculations, solid SrTi₃Bi₄ (structure by analogy), solid Sr₄Bi₃ (structure by analogy) and solid Ti₃O from the Materials Project. At saturation the heat on O is 0.61 eV, with chemical potentials, counted from the elements at 0 K, of −3.38 eV for N and −5.23 eV for O, in equilibrium with solid Sr₃BiF₄ from our own calculations, solid SrTi₃Bi₄ (structure by analogy), solid SrBi₂ (structure by analogy), solid Sr₂Bi₃ from the Materials Project and solid Ti₆N₅ from Alexandria. That heat depends on how stable solid Sr₃BiF₄, solid SrTi₃Bi₄, solid SrBi₂ and solid Ti₆N₅ really are, for which only a predicted structure was used. The higher the heat at saturation, the less dissolves there. The other elements' sites weren't calculated, and may be cheaper.", "Relaxing moves the nearest atoms: 4 Ti by 0.04 Å inwards on average. The N stays on the site, and as nearest neighbours has 4 Ti at 2.00 to 2.04 Å. By the cell's stress and the host's bulk modulus, each atom of N would shrink the crystal by 0.9 Å³, or 4% of a mean atom's volume. The N itself has next to no moment. The cell has a net moment of 0.15 μB.", "No site between the atoms was calculated. The cell was relaxed again after the N had been pushed 0.3 Å off its place, so that no symmetry could hold it. That gained no more than 0.02 eV. A lower form may still have been missed. Zero-point motion and the entropy of vibrations are left out.", "Only the neutral solute was calculated. The host's bands only touch or overlap slightly, so the real crystal may have a gap, and a charged solute may then cost less.", "The remaining notes are on the crystal's structure and ground state.", "In its magnetic order, a distortion strains the crystal by up to 0.8% and shifts atoms by up to 0.06 Å, which is averaged out in the structure that is given.", "Spin–orbit coupling takes the ground state's density of states at the Fermi level from 0.06 to 0.01 per eV per atom."]}, "run_times": {"this_property": ["Choice of a supercell: 2 s on 16 vCPUs (AMD EPYC).", "r²SCAN single point, 3 runs (18 atoms, 480 k-points, spin-polarised): 2.4 to 3.1 min each on 16 vCPUs (AMD EPYC), summing to 8.2 min.", "r²SCAN single point (72 atoms, 120 k-points, spin-polarised): 8.1 min on 32 vCPUs (Intel Xeon).", "r²SCAN relaxation in a fixed cell, 3 runs (72 atoms, 18 k-points, spin-polarised): from 2.6 min to 3.3 min (both of those: 6 steps) on 16 vCPUs (AMD EPYC), summing to 8.6 min.", "Together these used 8.8 vCPU-hours.", "Its runs, timed or not, include those on the perfect crystal, but not any shared ones behind its elements' energies and its competing phases."]}}